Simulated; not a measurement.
{"formula": "Na5Co2S4Br", "space_group": "I4mm", "property": "relaxed structure and formation energy", "method": {"name": "r²SCAN", "program": "dft", "known_error": "On compounds other than oxides and halides in our tests, it missed measured formation enthalpies by 0.06 eV per atom and volumes by 1.6% on average. Its competing phases and elements may have used any of our builds. Put on one zero, their energies agreed within 0.13 meV per atom in nine of ten, but about one magnetic run in fifty ended in another state."}, "notes": ["A learned potential took the relaxation's first steps, and DFT finished it. No distortion of lower symmetry was looked for, except any that an order of spins or orbitals brings, so the crystal may be unstable against one.", "The hull is built from a list of measured and predicted phases of these elements, in the same method. Most of those were relaxed by a learned potential and then loosely by DFT, which in a few left the potential's cell as it was.", "In our tests the cohesive energies of 22 transition metals missed by 0.4 eV per atom on average, and a compound carries its elements' errors in proportion.", "A label such as Na1 counts that element's sites, in the structure's order.", "Our list of phases has no other structure of this formula, so none was compared.", "r²SCAN can choose the wrong magnetic order, or give one to a crystal that really has none."], "caution": "Some of these results are doubtful; see the notes after them.", "structure": {"cell": {"a": 9.079, "c": 6.223}, "sites": [["Na", "2a", 0, 0, 0], ["Na", "8c", 0.2156, 0.2156, 0.3616], ["Co", "4b", 0, 0.5, 0.3076], ["S", "8d", 0.3113, 0, 0.0577], ["Br", "2a", 0, 0, 0.5333]], "relaxed_in": "r²SCAN", "before_relaxation": {"source": "a calculated one from the Open Quantum Materials Database", "space_group": "I4mm", "cell": {"a": 9.095, "c": 6.217}, "sites": [["Na", "2a", 0, 0, 0], ["Na", "8c", 0.2161, 0.2161, 0.3606], ["Co", "4b", 0, 0.5, 0.3069], ["S", "8d", 0.3126, 0, 0.0562], ["Br", "2a", 0, 0, 0.5331]]}}, "values": {"formation_energy_eV_per_atom": -1.125, "energy_above_hull_meV_per_atom": 0, "cohesive_energy_eV_per_atom": 3.46, "band_gap_eV": 1.61, "gap_is_direct": false, "least_direct_gap_eV": 1.65, "density_g_per_cm3": 2.85, "volume_Å3_per_atom": 21.37, "magnetic_order": "antiferromagnetic", "kind_of_order_is_decided_in_this_method": true, "net_moment_μB_per_formula_unit": 0.0, "dimensions_of_bonding": 3, "is_polar": true, "nearest_neighbours_Å": {"Co–S": 2.31, "Na–S": 2.85, "Na–Br": 2.9}, "neighbours": {"Na1": "4 S at 2.85 Å and 2 Br at 2.90 and 3.32 Å [NaS₄Br₂ octahedron, uneven bonds, angles 83 to 97°]", "Na2": "4 S (2 at 2.86 and 2 at 2.87 Å) and 1 Br at 2.97 Å [NaS₄Br square pyramid]", "Co": "4 S at 2.31 Å [CoS₄ tetrahedron, angles 95 to 117°]", "S": "2 Co at 2.31 Å (84° apart) and 5 Na (1 at 2.85, 2 at 2.86 and 2 at 2.87 Å)", "Br": "6 Na (1 at 2.90, 4 at 2.97 and 1 at 3.32 Å)"}, "shortest_distances_of_other_pairs_Å": {"Co–Co": 3.11, "Na–Na": 3.23, "Na–Co": 3.26}, "lowest_mixture_of_other_formulas": [{"formula": "Na2Co2S3", "space_group": "C2/c", "share_of_atoms": 0.467, "formation_energy_eV_per_atom": -0.856, "structure_is_by_analogy": true}, {"formula": "Na6CoS4", "space_group": "P6_3mc", "share_of_atoms": 0.367, "formation_energy_eV_per_atom": -1.148, "structure_is_from": "the Materials Project"}, {"formula": "NaBr", "space_group": "Fm-3m", "share_of_atoms": 0.167, "formation_energy_eV_per_atom": -1.807, "structure_is_from": "the Materials Project"}], "energy_above_that_mixture_meV_per_atom": -4}, "notes_on_the_results": {"notes": ["Through its 4 S and 2 Br, Na1 shares faces with 4 Na, edges with 4 Na, and corners with 6 Na (Na–Br–Na 111 to 180°) and 8 Co. Through its 4 S and 1 Br, Na2 shares a face with 1 Na, edges with 5 Na and 2 Co, and corners with 8 Na (Na–Br/S–Na 111 to 151°) and 4 Co. Through its 4 S, Co shares edges with 4 Na and 2 Co, and corners with 12 Na.", "The formation energy is relative to bcc Na, ferromagnetic fcc Co (lower in r²SCAN than its usual form), orthorhombic S₈ and solid Br₂.", "The band gap is indirect, from the zone-boundary point k = (0.5, 0, 0.5) to a point near k = (0, 0, 0.32). The least direct gap lies at the zone-boundary point k = (0.5, 0, 0.5). Here k is in the reciprocal axes of the conventional cell.", "Without a U, the gap in r²SCAN of a compound with moments on an open d shell can be several times too narrow."]}, "run_times": {"relaxation_and_ground_state": ["r²SCAN single point, 9 runs: from 12 s (12 atoms, 96 k-points, light settings) to 32 s (24 atoms, 48 k-points, spin-polarised, light settings) on 4 vCPUs (AMD EPYC), summing to 3.2 min.", "r²SCAN single point, 4 runs (spin-polarised): from 12 s (24 atoms, 48 k-points, light settings) to 23 s (24 atoms, 108 k-points, light settings) on 16 vCPUs (AMD EPYC), summing to 65 s.", "r²SCAN relaxation (12 atoms, 96 k-points, spin-polarised, 5 steps): 17 s on 16 vCPUs (AMD EPYC).", "r²SCAN relaxation (12 atoms, 32 k-points, spin-polarised, 5 steps): 25 s on 4 vCPUs (AMD EPYC).", "r²SCAN single point with band energies, 2 runs (12 atoms, 160 k-points, spin-polarised): 16 s (bands at 22 k-points) and 17 s (bands at 52 k-points) on 16 vCPUs (AMD EPYC).", "Together these used 45 vCPU-minutes."]}}